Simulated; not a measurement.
{"material": "amorphous Al₂O₃ on Ga₂AsSb", "family": "amorphous insulators on silicon, germanium and other cubic channels", "design": {"channel": "Ga2AsSb", "host": "Al", "guest": null, "share": 0.2, "nitrogen": 0}, "what": "one periodic stack of amorphous Al₂O₃ and Ga₂AsSb(001), with two interfaces", "formula": "Al68Ga48As20O114Sb20", "method": "A stack is periodic, with two abrupt interfaces on Ga₂AsSb(001), and has no native oxide, interlayer, hydrogen or fixed charge. Both of the channel's faces end in Ga. The insulator has just enough extra anions to take the electrons of the faces' cut bonds. The channel is an unstrained, ordered cell of eight atoms, and not a random alloy. The insulator was melted and quenched between the faces by the learned potential PET-MAD, with every mass set to 25 u, under restraints that keep the channel whole, its back bonds free of anions, the anions apart and the film unpolarised. Then r²SCAN relaxed it for up to about eight steps at one k-point, with the channel's inner planes held, and lined up the two sides by the potentials at their atoms. The insulator's edges are medians over 6 cells of the glass alone, which PET-MAD quenched and r²SCAN relaxed. They are from PBE0 with 1/ε∞ of exact exchange, in one snapshot of PET-MAD's zero-point and 300 K vibrations. The channel's edges are HSE06's at r²SCAN's lattice, with the valence edge raised as spin–orbit coupling raises r²SCAN's. The code is our DFT code, but for the channel's lattice and spin–orbit shift and the glass's ε∞, which are VASP's.", "check_against_measurements": {"summary": "This method failed its check, against internal photoemission from one group on 12 channels and photoemission from seven groups on silicon. Between channels, a change in the insulator's conduction edge over the channel's valence edge was 0.68 eV off (root mean square), where 0.5 was allowed and predicting no change gives 0.70. A change of insulator was 0.69 eV off for electrons, against 0.64, and 0.87 for holes, against 0.92. Without silica, both were about twice as far off as predicting no change. Against internal photoemission, the conduction edges of insulators other than silica lay 0.5 eV too low on silicon, on average, and 0.5 eV too high on germanium. Barriers for holes were 0.7 eV too high on average, and Al₂O₃'s and HfO₂'s on silicon 0.9 to 2.3 eV too high. Nine of the alloy channels weren't compared, SiGe among them. The channel's gap, which the barrier for electrons subtracts, is unchecked, as are the density, the permittivity and the bonds.", "properties": {}}, "caveats": ["The potential feels no long-range field, and it sets where the ions near the interface end up, and so the interface's dipole. Melting eight pairs again in r²SCAN moved their mean barriers by up to 0.7 eV, and the standard errors leave that out.", "A stack has a gap if r²SCAN gives it over 0.3 eV at its one k-point. The others are averaged in, and the mean is unsound if they are the majority.", "By our own rule, a cell is partly crystallised if its cations' strongest Bragg peak is over half a perfect crystal's. Glassy ones have 0.15 to 0.4 of it, and some lie between.", "The hybrid's gaps of these glasses can miss those of real films by about 2 eV either way. Silica's is 9.9 eV against a measured 8.9 (Afanas'ev and Stesmans, 2000)."], "this_stack": {"electron_barrier_ev": 2.8, "hole_barrier_ev": 4.045, "r2scan_gap_at_one_k_point_ev": 1.301}, "mean_of_all_stacks": {"electron_barrier_ev": 2.647, "hole_barrier_ev": 4.198, "percent_with_a_gap": 100.0}, "partly_crystallised": false, "strongest_bragg_peak_of_the_cations": 0.166, "mean_atom_of_the_channel_faces": {"bonds_to_insulator_anions": 2.0, "bonds_to_insulator_cations": 0.312, "bonds_along_the_face": 0.0, "share_with_under_four_bonds": 0.062}, "largest_force_left_ev_angstrom": 0.083, "quench_ps": 13.8, "structure_from_learned_potential": {"lattice_angstrom": [[11.814, 0.0, 0.0], [0.0, 11.814, 0.0], [0.0, 0.0, 31.839]], "sites_fractional": [["Ga", 0.0047, 0.0011, 0.4551], ["Ga", 0.2088, 0.207, 0.4562], ["Ga", 0.0164, 0.4937, 0.4693], ["Ga", 0.2724, 0.8008, 0.463], ["Ga", 0.4987, 0.9979, 0.4615], ["Ga", 0.7792, 0.3113, 0.4575], ["Ga", 0.5275, 0.5446, 0.4705], ["Ga", 0.721, 0.7384, 0.4703], ["As", 0.1221, 0.3705, 0.4181], ["Sb", 0.382, 0.1321, 0.413], ["As", 0.1272, 0.878, 0.4147], ["Sb", 0.3723, 0.6333, 0.4221], ["As", 0.6292, 0.4038, 0.4178], ["Sb", 0.8676, 0.1362, 0.4158], ["As", 0.6292, 0.8774, 0.4204], ["Sb", 0.8789, 0.6295, 0.4244], ["Ga", 0.0095, 0.2508, 0.37], ["Ga", 0.2437, 0.0035, 0.3692], ["Ga", 0.008, 0.7474, 0.3722], ["Ga", 0.2424, 0.5004, 0.3736], ["Ga", 0.5203, 0.2632, 0.3713], ["Ga", 0.7395, 0.0024, 0.3714], ["Ga", 0.5082, 0.7506, 0.3729], ["Ga", 0.7506, 0.5123, 0.371], ["As", 0.125, 0.125, 0.3247], ["Sb", 0.375, 0.375, 0.3247], ["As", 0.125, 0.625, 0.3247], ["Sb", 0.375, 0.875, 0.3247], ["As", 0.625, 0.125, 0.3247], ["Sb", 0.875, 0.375, 0.3247], ["As", 0.625, 0.625, 0.3247], ["Sb", 0.875, 0.875, 0.3247], ["Ga", 0.0087, 0.0, 0.2783], ["Ga", 0.2413, 0.25, 0.2783], ["Ga", 0.0087, 0.5, 0.2783], ["Ga", 0.2413, 0.75, 0.2783], ["Ga", 0.5087, 0.0, 0.2783], ["Ga", 0.7413, 0.25, 0.2783], ["Ga", 0.5087, 0.5, 0.2783], ["Ga", 0.7413, 0.75, 0.2783], ["As", 0.125, 0.375, 0.2319], ["Sb", 0.375, 0.125, 0.2319], ["As", 0.125, 0.875, 0.2319], ["Sb", 0.375, 0.625, 0.2319], ["As", 0.625, 0.375, 0.2319], ["Sb", 0.875, 0.125, 0.2319], ["As", 0.625, 0.875, 0.2319], ["Sb", 0.875, 0.625, 0.2319], ["Ga", 0.0087, 0.25, 0.1855], ["Ga", 0.2413, 0.0, 0.1855], ["Ga", 0.0087, 0.75, 0.1855], ["Ga", 0.2413, 0.5, 0.1855], ["Ga", 0.5087, 0.25, 0.1855], ["Ga", 0.7413, 0.0, 0.1855], ["Ga", 0.5087, 0.75, 0.1855], ["Ga", 0.7413, 0.5, 0.1855], ["As", 0.125, 0.125, 0.1391], ["Sb", 0.375, 0.375, 0.1391], ["As", 0.125, 0.625, 0.1391], ["Sb", 0.375, 0.875, 0.1391], ["As", 0.625, 0.125, 0.1391], ["Sb", 0.875, 0.375, 0.1391], ["As", 0.625, 0.625, 0.1391], ["Sb", 0.875, 0.875, 0.1391], ["Ga", 0.0041, 0.0055, 0.0937], ["Ga", 0.241, 0.2509, 0.0917], ["Ga", 0.0155, 0.4937, 0.09], ["Ga", 0.2441, 0.7442, 0.0929], ["Ga", 0.5206, 0.9913, 0.093], ["Ga", 0.7351, 0.2549, 0.0915], ["Ga", 0.5079, 0.5019, 0.0959], ["Ga", 0.7503, 0.7396, 0.0919], ["As", 0.1421, 0.3831, 0.0432], ["Sb", 0.3863, 0.1185, 0.0504], ["As", 0.1173, 0.8671, 0.0513], ["Sb", 0.3855, 0.6217, 0.0469], ["As", 0.6129, 0.3842, 0.0477], ["Sb", 0.8784, 0.1385, 0.0446], ["As", 0.6379, 0.864, 0.0431], ["Sb", 0.8748, 0.6138, 0.0412], ["Ga", 0.0396, 0.2447, 0.0005], ["Ga", 0.2303, 0.0035, 0.0145], ["Ga", 0.9882, 0.7685, 0.0007], ["Ga", 0.304, 0.4826, 0.9892], ["Ga", 0.474, 0.2735, 0.0038], ["Ga", 0.7954, 0.9621, 0.0083], ["Ga", 0.5386, 0.721, 0.9976], ["Ga", 0.7157, 0.5107, 0.9956], ["Al", 0.114, 0.4975, 0.8343], ["O", 0.0554, 0.854, 0.8724], ["Al", 0.7774, 0.5475, 0.6711], ["Al", 0.193, 0.4874, 0.6037], ["O", 0.557, 0.1075, 0.6886], ["Al", 0.9548, 0.3747, 0.6229], ["Al", 0.6297, 0.6036, 0.7335], ["O", 0.6762, 0.7917, 0.907], ["Al", 0.6176, 0.7525, 0.5561], ["Al", 0.2683, 0.3, 0.7863], ["Al", 0.6851, 0.1793, 0.7009], ["O", 0.277, 0.7523, 0.6696], ["O", 0.9811, 0.4542, 0.8153], ["O", 0.6401, 0.6281, 0.6762], ["O", 0.1345, 0.5576, 0.6597], ["O", 0.9682, 0.1868, 0.5396], ["O", 0.8985, 0.9129, 0.5815], ["Al", 0.3649, 0.8787, 0.5367], ["Al", 0.9686, 0.8779, 0.8268], ["O", 0.9897, 0.0248, 0.6525], ["O", 0.1716, 0.6406, 0.5896], ["O", 0.0386, 0.129, 0.7256], ["Al", 0.9388, 0.7613, 0.6787], ["Al", 0.7699, 0.6835, 0.8172], ["Al", 0.4162, 0.6981, 0.8374], ["Al", 0.1972, 0.1239, 0.7193], ["Al", 0.5253, 0.9593, 0.6885], ["Al", 0.1549, 0.2647, 0.6311], ["O", 0.8621, 0.9665, 0.8997], ["O", 0.9201, 0.9435, 0.4995], ["O", 0.6715, 0.7031, 0.7755], ["Al", 0.4649, 0.3883, 0.9258], ["Al", 0.1701, 0.0926, 0.9408], ["O", 0.4975, 0.8133, 0.8169], ["O", 0.2268, 0.582, 0.9531], ["O", 0.8994, 0.8853, 0.9768], ["O", 0.1145, 0.6113, 0.8762], ["O", 0.2758, 0.9536, 0.7876], ["O", 0.6842, 0.9333, 0.7643], ["O", 0.6866, 0.4556, 0.6383], ["Al", 0.8826, 0.1388, 0.6587], ["Al", 0.5559, 0.5411, 0.6322], ["O", 0.2514, 0.3815, 0.6429], ["O", 0.2684, 0.7647, 0.9121], ["O", 0.2588, 0.9726, 0.957], ["O", 0.4928, 0.42, 0.6025], ["Al", 0.7538, 0.8849, 0.8786], ["O", 0.9072, 0.8821, 0.7113], ["O", 0.2343, 0.1966, 0.9152], ["Al", 0.9197, 0.0411, 0.543], ["Al", 0.0222, 0.5212, 0.6929], ["O", 0.2368, 0.4372, 0.806], ["O", 0.704, 0.5966, 0.8591], ["O", 0.489, 0.4452, 0.5082], ["Al", 0.6772, 0.7507, 0.643], ["O", 0.2359, 0.1602, 0.6662], ["O", 0.8003, 0.085, 0.7107], ["O", 0.3723, 0.92, 0.4819], ["O", 0.0665, 0.8147, 0.7883], ["O", 0.923, 0.9995, 0.8034], ["Al", 0.9677, 0.331, 0.8477], ["Al", 0.6565, 0.0371, 0.8031], ["O", 0.8449, 0.3459, 0.5865], ["O", 0.77, 0.2588, 0.6653], ["O", 0.5584, 0.4816, 0.7424], ["O", 0.1916, 0.1756, 0.5885], ["O", 0.5025, 0.7035, 0.7296], ["O", 0.6097, 0.6563, 0.4971], ["O", 0.3091, 0.5179, 0.7242], ["Al", 0.5055, 0.9409, 0.8492], ["Al", 0.8796, 0.4824, 0.7719], ["O", 0.674, 0.8504, 0.6001], ["Al", 0.4428, 0.4174, 0.8275], ["Al", 0.7651, 0.9397, 0.7177], ["O", 0.8349, 0.8056, 0.8392], ["O", 0.4142, 0.3309, 0.7813], ["Al", 0.3951, 0.0174, 0.7698], ["O", 0.2507, 0.2103, 0.8268], ["Al", 0.088, 0.6033, 0.9324], ["O", 0.7397, 0.1614, 0.8064], ["Al", 0.3626, 0.6514, 0.9312], ["O", 0.8215, 0.7019, 0.6548], ["O", 0.2844, 0.473, 0.5623], ["O", 0.0816, 0.3871, 0.5973], ["O", 0.066, 0.0122, 0.5605], ["O", 0.4726, 0.6627, 0.8874], ["O", 0.9144, 0.4876, 0.6554], ["O", 0.0483, 0.7999, 0.643], ["Al", 0.9092, 0.3937, 0.9351], ["O", 0.3922, 0.9726, 0.6628], ["O", 0.9909, 0.4181, 0.7325], ["Al", 0.276, 0.5659, 0.7761], ["Al", 0.8758, 0.3012, 0.5344], ["Al", 0.3474, 0.4393, 0.6787], ["O", 0.974, 0.2596, 0.9476], ["O", 0.2722, 0.7517, 0.8325], ["Al", 0.0332, 0.2742, 0.7469], ["Al", 0.723, 0.3226, 0.6183], ["O", 0.7794, 0.07, 0.6297], ["O", 0.3806, 0.3727, 0.8774], ["Al", 0.2906, 0.0735, 0.6115], ["O", 0.4908, 0.8194, 0.5479], ["Al", 0.2269, 0.8188, 0.7847], ["O", 0.5482, 0.272, 0.9529], ["Al", 0.139, 0.6737, 0.5359], ["Al", 0.9058, 0.1284, 0.9157], ["O", 0.8899, 0.6327, 0.7894], ["Al", 0.6216, 0.6581, 0.9052], ["O", 0.2025, 0.9482, 0.6223], ["Al", 0.8918, 0.1347, 0.816], ["O", 0.6076, 0.6562, 0.6004], ["Al", 0.1267, 0.1387, 0.5382], ["O", 0.3589, 0.3434, 0.9736], ["Al", 0.4117, 0.4201, 0.5515], ["O", 0.622, 0.4126, 0.9048], ["Al", 0.2389, 0.2843, 0.8734], ["Al", 0.262, 0.9019, 0.6706], ["O", 0.6301, 0.2622, 0.7433], ["O", 0.7554, 0.7848, 0.5261], ["O", 0.1683, 0.963, 0.709], ["Al", 0.3522, 0.879, 0.9312], ["Al", 0.6884, 0.2968, 0.9357], ["O", 0.5891, 0.3706, 0.8287], ["O", 0.0346, 0.0384, 0.9294], ["O", 0.9349, 0.1855, 0.8652], ["O", 0.2582, 0.1933, 0.5112], ["Al", 0.6821, 0.2997, 0.7936], ["Al", 0.9828, 0.8959, 0.9236], ["O", 0.9977, 0.2496, 0.6498], ["Al", 0.8984, 0.8232, 0.5342], ["Al", 0.0208, 0.6806, 0.7703], ["Al", 0.7599, 0.9668, 0.5944], ["O", 0.1081, 0.3696, 0.8691], ["O", 0.4325, 0.3158, 0.6922], ["O", 0.1, 0.1057, 0.4797], ["Al", 0.1682, 0.7522, 0.8722], ["Al", 0.16, 0.6954, 0.6402], ["O", 0.6564, 0.8771, 0.6828], ["O", 0.9583, 0.251, 0.7928], ["O", 0.4766, 0.9209, 0.7386], ["O", 0.4317, 0.5255, 0.9478], ["Al", 0.656, 0.1572, 0.5377], ["O", 0.1436, 0.1274, 0.995], ["O", 0.776, 0.4103, 0.8028], ["O", 0.7678, 0.1759, 0.9287], ["O", 0.6321, 0.2325, 0.5882], ["O", 0.0391, 0.75, 0.9451], ["O", 0.4061, 0.565, 0.8121], ["O", 0.9023, 0.3898, 0.4907], ["O", 0.2872, 0.7135, 0.7522], ["O", 0.4236, 0.5623, 0.6613], ["O", 0.0017, 0.6616, 0.7146], ["Al", 0.56, 0.8099, 0.7643], ["O", 0.4279, 0.2674, 0.5524], ["Al", 0.3887, 0.141, 0.5299], ["O", 0.0083, 0.7367, 0.5375], ["O", 0.8501, 0.3904, 0.8825], ["O", 0.6366, 0.6243, 0.9638], ["Al", 0.37, 0.6604, 0.7063], ["O", 0.4255, 0.9421, 0.8923], ["O", 0.4154, 0.165, 0.6257], ["Al", 0.4906, 0.2704, 0.601], ["O", 0.655, 0.9686, 0.8519], ["O", 0.1828, 0.2689, 0.7426], ["O", 0.7834, 0.532, 0.7268], ["O", 0.9888, 0.5087, 0.9483], ["Al", 0.5059, 0.3516, 0.7389], ["Al", 0.4033, 0.164, 0.6818], ["O", 0.7419, 0.2581, 0.5122], ["O", 0.2476, 0.781, 0.5216], ["O", 0.3472, 0.0195, 0.5605], ["Al", 0.7118, 0.4422, 0.8589], ["Al", 0.0499, 0.9405, 0.6105], ["O", 0.4277, 0.772, 0.9609], ["O", 0.1221, 0.565, 0.499], ["O", 0.7791, 0.3938, 0.9649], ["O", 0.7591, 0.052, 0.5473], ["O", 0.5039, 0.0482, 0.8072], ["O", 0.5311, 0.0997, 0.5105], ["Al", 0.0195, 0.9905, 0.7054], ["O", 0.1303, 0.6003, 0.7898], ["O", 0.3485, 0.1197, 0.7329]]}, "structure_after_r2scan": {"lattice_angstrom": [[11.814, 0.0, 0.0], [0.0, 11.814, 0.0], [0.0, 0.0, 31.839]], "sites_fractional": [["Ga", 0.0013, 0.999, 0.4544], ["Ga", 0.2066, 0.2049, 0.4565], ["Ga", 0.014, 0.4894, 0.4687], ["Ga", 0.2693, 0.7992, 0.4622], ["Ga", 0.4961, 0.9937, 0.4609], ["Ga", 0.7768, 0.3103, 0.4574], ["Ga", 0.5255, 0.5416, 0.471], ["Ga", 0.7194, 0.737, 0.47], ["As", 0.1212, 0.3676, 0.4182], ["Sb", 0.381, 0.1327, 0.4137], ["As", 0.1256, 0.8777, 0.4141], ["Sb", 0.3706, 0.6316, 0.4227], ["As", 0.6276, 0.404, 0.4182], ["Sb", 0.8646, 0.1356, 0.4159], ["As", 0.6273, 0.8744, 0.4201], ["Sb", 0.8781, 0.6286, 0.425], ["Ga", 0.0082, 0.2492, 0.3699], ["Ga", 0.2444, 0.0039, 0.3693], ["Ga", 0.0065, 0.7458, 0.3719], ["Ga", 0.2417, 0.4995, 0.3738], ["Ga", 0.5198, 0.2628, 0.3715], ["Ga", 0.738, 0.0014, 0.3713], ["Ga", 0.5057, 0.7478, 0.3727], ["Ga", 0.7507, 0.512, 0.3711], ["As", 0.125, 0.125, 0.3247], ["Sb", 0.375, 0.375, 0.3247], ["As", 0.125, 0.625, 0.3247], ["Sb", 0.375, 0.875, 0.3247], ["As", 0.625, 0.125, 0.3247], ["Sb", 0.875, 0.375, 0.3247], ["As", 0.625, 0.625, 0.3247], ["Sb", 0.875, 0.875, 0.3247], ["Ga", 0.0087, 0.0, 0.2783], ["Ga", 0.2413, 0.25, 0.2783], ["Ga", 0.0087, 0.5, 0.2783], ["Ga", 0.2413, 0.75, 0.2783], ["Ga", 0.5087, 0.0, 0.2783], ["Ga", 0.7413, 0.25, 0.2783], ["Ga", 0.5087, 0.5, 0.2783], ["Ga", 0.7413, 0.75, 0.2783], ["As", 0.125, 0.375, 0.2319], ["Sb", 0.375, 0.125, 0.2319], ["As", 0.125, 0.875, 0.2319], ["Sb", 0.375, 0.625, 0.2319], ["As", 0.625, 0.375, 0.2319], ["Sb", 0.875, 0.125, 0.2319], ["As", 0.625, 0.875, 0.2319], ["Sb", 0.875, 0.625, 0.2319], ["Ga", 0.0087, 0.25, 0.1855], ["Ga", 0.2413, 0.0, 0.1855], ["Ga", 0.0087, 0.75, 0.1855], ["Ga", 0.2413, 0.5, 0.1855], ["Ga", 0.5087, 0.25, 0.1855], ["Ga", 0.7413, 0.0, 0.1855], ["Ga", 0.5087, 0.75, 0.1855], ["Ga", 0.7413, 0.5, 0.1855], ["As", 0.125, 0.125, 0.1391], ["Sb", 0.375, 0.375, 0.1391], ["As", 0.125, 0.625, 0.1391], ["Sb", 0.375, 0.875, 0.1391], ["As", 0.625, 0.125, 0.1391], ["Sb", 0.875, 0.375, 0.1391], ["As", 0.625, 0.625, 0.1391], ["Sb", 0.875, 0.875, 0.1391], ["Ga", 0.0039, 0.0048, 0.0935], ["Ga", 0.2413, 0.2499, 0.0916], ["Ga", 0.0151, 0.4933, 0.0896], ["Ga", 0.2448, 0.7436, 0.0929], ["Ga", 0.5206, 0.9913, 0.0927], ["Ga", 0.7347, 0.2543, 0.0914], ["Ga", 0.5072, 0.5024, 0.0955], ["Ga", 0.7502, 0.7392, 0.0916], ["As", 0.1408, 0.3809, 0.0424], ["Sb", 0.3836, 0.1154, 0.0497], ["As", 0.1153, 0.8642, 0.0509], ["Sb", 0.3827, 0.6198, 0.0461], ["As", 0.6104, 0.3813, 0.0472], ["Sb", 0.8769, 0.1369, 0.0443], ["As", 0.6357, 0.862, 0.0425], ["Sb", 0.8721, 0.6112, 0.0406], ["Ga", 0.036, 0.2413, 1.0], ["Ga", 0.2271, 0.0007, 0.0138], ["Ga", 0.9855, 0.7663, 0.0004], ["Ga", 0.2995, 0.479, 0.989], ["Ga", 0.4698, 0.2704, 0.0035], ["Ga", 0.7935, 0.9606, 0.0081], ["Ga", 0.5355, 0.7185, 0.9965], ["Ga", 0.7123, 0.5073, 0.9952], ["Al", 0.1075, 0.492, 0.8337], ["O", 0.0498, 0.8483, 0.8715], ["Al", 0.7717, 0.5405, 0.6705], ["Al", 0.1884, 0.4797, 0.6023], ["O", 0.5504, 0.101, 0.688], ["Al", 0.9498, 0.3685, 0.6221], ["Al", 0.6228, 0.597, 0.7325], ["O", 0.671, 0.7852, 0.9061], ["Al", 0.6149, 0.7447, 0.5547], ["Al", 0.262, 0.2939, 0.7859], ["Al", 0.6786, 0.1726, 0.7001], ["O", 0.2712, 0.7453, 0.6687], ["O", 0.9751, 0.4485, 0.8146], ["O", 0.6344, 0.6213, 0.6754], ["O", 0.1279, 0.5511, 0.6584], ["O", 0.9648, 0.1814, 0.5389], ["O", 0.8957, 0.9073, 0.5806], ["Al", 0.3626, 0.8732, 0.5359], ["Al", 0.9631, 0.8716, 0.8259], ["O", 0.9846, 0.018, 0.6519], ["O", 0.1706, 0.6335, 0.5886], ["O", 0.0326, 0.1225, 0.7249], ["Al", 0.9334, 0.7544, 0.6775], ["Al", 0.764, 0.6778, 0.816], ["Al", 0.4108, 0.6918, 0.8365], ["Al", 0.1912, 0.1176, 0.7186], ["Al", 0.5189, 0.9525, 0.6873], ["Al", 0.1495, 0.2579, 0.6305], ["O", 0.8564, 0.9601, 0.8995], ["O", 0.9183, 0.9383, 0.4987], ["O", 0.6654, 0.6962, 0.7744], ["Al", 0.4599, 0.3839, 0.9253], ["Al", 0.1654, 0.089, 0.9403], ["O", 0.4918, 0.8068, 0.816], ["O", 0.2219, 0.5791, 0.9531], ["O", 0.898, 0.8836, 0.9772], ["O", 0.11, 0.6059, 0.8758], ["O", 0.2715, 0.9454, 0.7871], ["O", 0.6784, 0.9252, 0.7631], ["O", 0.6816, 0.4491, 0.6376], ["Al", 0.8772, 0.1317, 0.6579], ["Al", 0.5505, 0.5344, 0.6316], ["O", 0.245, 0.375, 0.6425], ["O", 0.2634, 0.7609, 0.9115], ["O", 0.2546, 0.9694, 0.9563], ["O", 0.4866, 0.4122, 0.6029], ["Al", 0.749, 0.8784, 0.8779], ["O", 0.901, 0.8753, 0.7099], ["O", 0.2286, 0.1945, 0.9152], ["Al", 0.9164, 0.036, 0.5423], ["Al", 0.0169, 0.5146, 0.6922], ["O", 0.2308, 0.4313, 0.8057], ["O", 0.6983, 0.5911, 0.8578], ["O", 0.4957, 0.4457, 0.5109], ["Al", 0.6721, 0.7431, 0.6418], ["O", 0.2306, 0.1543, 0.6657], ["O", 0.7938, 0.0781, 0.7099], ["O", 0.3692, 0.9166, 0.4813], ["O", 0.0605, 0.8082, 0.7873], ["O", 0.9166, 0.9931, 0.8027], ["Al", 0.9611, 0.3257, 0.8469], ["Al", 0.6518, 0.0296, 0.8018], ["O", 0.8402, 0.3397, 0.5859], ["O", 0.7639, 0.2516, 0.6646], ["O", 0.5525, 0.4747, 0.7418], ["O", 0.1866, 0.1688, 0.5882], ["O", 0.4963, 0.6971, 0.7286], ["O", 0.6088, 0.6545, 0.4966], ["O", 0.303, 0.5111, 0.7234], ["Al", 0.5008, 0.9348, 0.8482], ["Al", 0.8731, 0.4758, 0.7711], ["O", 0.6715, 0.8423, 0.5989], ["Al", 0.4375, 0.4115, 0.8267], ["Al", 0.7589, 0.9327, 0.7165], ["O", 0.8297, 0.7991, 0.8384], ["O", 0.4078, 0.3246, 0.7808], ["Al", 0.3896, 0.0102, 0.7688], ["O", 0.2442, 0.2049, 0.8266], ["Al", 0.0832, 0.5994, 0.932], ["O", 0.7339, 0.1547, 0.8057], ["Al", 0.3579, 0.6476, 0.9308], ["O", 0.8162, 0.694, 0.6539], ["O", 0.2796, 0.4619, 0.5611], ["O", 0.076, 0.3807, 0.5964], ["O", 0.0626, 0.0061, 0.5595], ["O", 0.4671, 0.658, 0.8867], ["O", 0.9087, 0.4804, 0.6551], ["O", 0.0431, 0.7924, 0.6419], ["Al", 0.9047, 0.3896, 0.9345], ["O", 0.3857, 0.9658, 0.6619], ["O", 0.9851, 0.4112, 0.7317], ["Al", 0.2694, 0.5595, 0.7754], ["Al", 0.8726, 0.2961, 0.5339], ["Al", 0.3418, 0.4331, 0.6778], ["O", 0.9704, 0.256, 0.9469], ["O", 0.2667, 0.7444, 0.8318], ["Al", 0.0273, 0.2676, 0.746], ["Al", 0.7183, 0.3164, 0.6176], ["O", 0.7753, 0.0619, 0.6287], ["O", 0.3757, 0.3673, 0.8768], ["Al", 0.2856, 0.0664, 0.611], ["O", 0.4886, 0.8133, 0.5465], ["Al", 0.2212, 0.8114, 0.784], ["O", 0.5442, 0.2693, 0.9527], ["Al", 0.1381, 0.6683, 0.535], ["Al", 0.9012, 0.1245, 0.9153], ["O", 0.8837, 0.6262, 0.7884], ["Al", 0.6161, 0.652, 0.9041], ["O", 0.1966, 0.9423, 0.6218], ["Al", 0.8863, 0.1285, 0.8152], ["O", 0.602, 0.649, 0.5993], ["Al", 0.1228, 0.1333, 0.5377], ["O", 0.3545, 0.3395, 0.9737], ["Al", 0.4095, 0.4137, 0.5513], ["O", 0.6177, 0.4086, 0.9039], ["Al", 0.233, 0.28, 0.8729], ["Al", 0.2558, 0.8949, 0.6698], ["O", 0.6235, 0.2552, 0.7427], ["O", 0.7547, 0.7799, 0.5255], ["O", 0.1623, 0.9567, 0.7081], ["Al", 0.3474, 0.8752, 0.9303], ["Al", 0.684, 0.2932, 0.935], ["O", 0.5834, 0.3643, 0.8279], ["O", 0.0299, 0.0347, 0.9287], ["O", 0.9279, 0.1804, 0.8645], ["O", 0.255, 0.1859, 0.5114], ["Al", 0.6761, 0.2927, 0.793], ["Al", 0.9783, 0.8919, 0.923], ["O", 0.9921, 0.2427, 0.6489], ["Al", 0.8978, 0.8178, 0.5334], ["Al", 0.0144, 0.6742, 0.7694], ["Al", 0.7559, 0.9596, 0.5931], ["O", 0.1017, 0.3643, 0.8685], ["O", 0.4264, 0.3096, 0.6916], ["O", 0.0965, 0.1042, 0.4786], ["Al", 0.1631, 0.7472, 0.8716], ["Al", 0.1551, 0.6882, 0.639], ["O", 0.65, 0.87, 0.6816], ["O", 0.9522, 0.2448, 0.7919], ["O", 0.4709, 0.9143, 0.7375], ["O", 0.4262, 0.521, 0.9472], ["Al", 0.653, 0.1518, 0.537], ["O", 0.1407, 0.1245, 0.9946], ["O", 0.7707, 0.4027, 0.8023], ["O", 0.7638, 0.1717, 0.9289], ["O", 0.6282, 0.2258, 0.5877], ["O", 0.0347, 0.7465, 0.9446], ["O", 0.4004, 0.5587, 0.8113], ["O", 0.8996, 0.3855, 0.4903], ["O", 0.2811, 0.7064, 0.7514], ["O", 0.4181, 0.5562, 0.6607], ["O", 0.9956, 0.6552, 0.7137], ["Al", 0.5544, 0.8034, 0.7631], ["O", 0.4269, 0.2613, 0.551], ["Al", 0.386, 0.1339, 0.5294], ["O", 0.0072, 0.7307, 0.5372], ["O", 0.8446, 0.3856, 0.882], ["O", 0.6321, 0.6199, 0.963], ["Al", 0.3641, 0.6535, 0.7055], ["O", 0.4218, 0.9377, 0.8915], ["O", 0.4097, 0.1586, 0.6249], ["Al", 0.4863, 0.2628, 0.6003], ["O", 0.6504, 0.961, 0.8506], ["O", 0.1768, 0.2621, 0.7423], ["O", 0.7767, 0.5248, 0.7261], ["O", 0.9835, 0.5052, 0.948], ["Al", 0.4996, 0.345, 0.7383], ["Al", 0.3969, 0.158, 0.681], ["O", 0.7391, 0.2528, 0.5115], ["O", 0.2457, 0.7758, 0.5208], ["O", 0.3442, 0.0128, 0.5603], ["Al", 0.7067, 0.4365, 0.8577], ["Al", 0.0448, 0.9346, 0.6096], ["O", 0.4227, 0.7687, 0.9604], ["O", 0.1211, 0.5604, 0.4979], ["O", 0.7748, 0.3898, 0.9643], ["O", 0.7563, 0.0462, 0.5463], ["O", 0.4991, 0.041, 0.806], ["O", 0.5287, 0.0932, 0.5103], ["Al", 0.0135, 0.9838, 0.7048], ["O", 0.1238, 0.5941, 0.789], ["O", 0.3424, 0.1127, 0.7321]]}, "definitions": "The barrier for holes is the channel's valence edge less the insulator's, and that for electrons is the insulator's conduction edge less the channel's. By our own rule, the glass's valence edge passes over one filled level for every 20 anions, which in oxides usually puts it 0.2 to 0.7 eV under the highest, and with nitrogen can put it further. Its conduction edge passes over up to as many empty levels that are spread over fewer than ten atoms.", "run_times": ["r²SCAN and HSE06 on the channel's crystal in our DFT code (8 atoms): 91 s on 16 vCPUs (AMD EPYC).", "melt, quench and vibrations of the glass with PET-MAD, 6 runs (125 atoms): 1,840 to 2,189 s each on 4 vCPUs (Intel Xeon).", "r²SCAN relaxation of the glass in our DFT code, 6 runs (125 atoms): 111 to 282 s each on 16 vCPUs (AMD EPYC, Intel Xeon).", "levels of the glass in our DFT code, once with HSE06 and twice with dielectric-dependent PBE0, 6 runs (125 atoms): 141 to 354 s each on 16 vCPUs (AMD EPYC, Intel Xeon).", "melt and quench of the insulator on the channel with PET-MAD, 10 runs (270 atoms): 1,065 to 2,149 s each on 16 vCPUs (AMD EPYC, Intel Xeon).", "r²SCAN relaxation of the stack in our DFT code, 10 runs (270 atoms): 179 to 765 s each on 16 vCPUs (AMD EPYC, Intel Xeon)."]}